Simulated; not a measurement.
{"formula": "SeO2", "space_group": "P4_2/mbc", "property": "shifts of the vibrations at Γ with pressure", "method": {"name": "harmonic modes at Γ, from force constants by displacements in r²SCAN+rVV10, in cells with 2% less and more volume, with the shape and atoms relaxed", "program": "The DFT code, with our own scripts for the modes and their slopes", "known_error": "In our tests on 14 insulators without moments, half of 62 measured slopes, all under 10 cm⁻¹ per GPa, were met within 0.4, and nine in ten within 1.1."}, "notes": ["A Grüneisen parameter is −d ln ν/d ln V, and a slope is that times the frequency over the bulk modulus, both at zero pressure and 0 K.", "Under 50 cm⁻¹ neither a Grüneisen parameter nor a slope counts as a value, since a small error in the forces can change them much.", "In our tests, two codes' Grüneisen parameters differed by up to 0.15 for lines above 170 cm⁻¹, and mostly by up to 0.4 for those from 90 to 150, and none under 90 was compared. For a line near 90 cm⁻¹ that pressure softens fast, they were −5.9 and −4.4.", "Polar modes are taken at their transverse frequencies.", "The remaining notes are on the crystal's structure and ground state.", "The gap in r²SCAN+rVV10 is typically 20 to 30% too narrow, by our tests."], "values": {"highest_mode_slope_cm-1_per_GPa": -1.4, "highest_mode_gruneisen_parameter": -0.04, "least_gruneisen_parameter_of_modes_from_50_cm-1": -0.25, "modes": [{"frequency_cm-1": 49, "symmetry": "Eg", "allowed_in": "Raman", "gruneisen_parameter": null, "slope_cm-1_per_GPa": null, "kinetic_energy_and_motion": "Se 75%, O 25%"}, {"frequency_cm-1": 52, "symmetry": "B1g", "allowed_in": "Raman", "gruneisen_parameter": 2.9, "slope_cm-1_per_GPa": 5.4, "kinetic_energy_and_motion": "Se 70%, O 30%"}, {"frequency_cm-1": 58, "symmetry": "B1u", "allowed_in": "neither Raman nor infrared", "gruneisen_parameter": 0.8, "slope_cm-1_per_GPa": 1.5, "kinetic_energy_and_motion": "Se 70%, O 30%"}, {"frequency_cm-1": 62, "symmetry": "A1g", "allowed_in": "Raman", "gruneisen_parameter": 2.8, "slope_cm-1_per_GPa": 6.1, "kinetic_energy_and_motion": "Se 76%, O 24%"}, {"frequency_cm-1": 95, "symmetry": "Eu", "allowed_in": "infrared", "gruneisen_parameter": 1.7, "slope_cm-1_per_GPa": 5.7, "kinetic_energy_and_motion": "O 51%, Se 49%"}, {"frequency_cm-1": 101, "symmetry": "A2g", "allowed_in": "neither Raman nor infrared", "gruneisen_parameter": 2.5, "slope_cm-1_per_GPa": 8.7, "kinetic_energy_and_motion": "Se 64%, O 36%"}, {"frequency_cm-1": 108, "symmetry": "B1u", "allowed_in": "neither Raman nor infrared", "gruneisen_parameter": 1.9, "slope_cm-1_per_GPa": 7.1, "kinetic_energy_and_motion": "O 88%"}, {"frequency_cm-1": 118, "symmetry": "Eg", "allowed_in": "Raman", "gruneisen_parameter": 1.9, "slope_cm-1_per_GPa": 8.0, "kinetic_energy_and_motion": "O 99%"}, {"frequency_cm-1": 120, "symmetry": "B2g", "allowed_in": "Raman", "gruneisen_parameter": 1.9, "slope_cm-1_per_GPa": 8.1, "kinetic_energy_and_motion": "Se 75%, O 25%"}, {"frequency_cm-1": 135, "symmetry": "B1g", "allowed_in": "Raman", "gruneisen_parameter": 1.9, "slope_cm-1_per_GPa": 9.2, "kinetic_energy_and_motion": "Se 59%, O 41%"}, {"frequency_cm-1": 136, "symmetry": "Eu", "allowed_in": "infrared", "gruneisen_parameter": 1.7, "slope_cm-1_per_GPa": 8.1, "kinetic_energy_and_motion": "Se 74%, O 26%"}, {"frequency_cm-1": 139, "symmetry": "A2u", "allowed_in": "infrared", "gruneisen_parameter": 2.3, "slope_cm-1_per_GPa": 11.3, "kinetic_energy_and_motion": "O 100%"}, {"frequency_cm-1": 168, "symmetry": "A2g", "allowed_in": "neither Raman nor infrared", "gruneisen_parameter": 1.8, "slope_cm-1_per_GPa": 10.4, "kinetic_energy_and_motion": "Se 80%, O 20%"}, {"frequency_cm-1": 177, "symmetry": "Eu", "allowed_in": "infrared", "gruneisen_parameter": 1.85, "slope_cm-1_per_GPa": 11.5, "kinetic_energy_and_motion": "Se 54%, O 46%"}, {"frequency_cm-1": 193, "symmetry": "A1u", "allowed_in": "neither Raman nor infrared", "gruneisen_parameter": 0.73, "slope_cm-1_per_GPa": 4.9, "kinetic_energy_and_motion": "Se 73%, O 27%"}, {"frequency_cm-1": 194, "symmetry": "Eg", "allowed_in": "Raman", "gruneisen_parameter": 0.67, "slope_cm-1_per_GPa": 4.5, "kinetic_energy_and_motion": "Se 76%, O 24%"}, {"frequency_cm-1": 197, "symmetry": "B2u", "allowed_in": "neither Raman nor infrared", "gruneisen_parameter": 0.76, "slope_cm-1_per_GPa": 5.2, "kinetic_energy_and_motion": "Se 78%, O 22%"}, {"frequency_cm-1": 209, "symmetry": "A1g", "allowed_in": "Raman", "gruneisen_parameter": 1.18, "slope_cm-1_per_GPa": 8.6, "kinetic_energy_and_motion": "Se 64%, O 36%"}, {"frequency_cm-1": 212, "symmetry": "B2g", "allowed_in": "Raman", "gruneisen_parameter": 1.96, "slope_cm-1_per_GPa": 14.6, "kinetic_energy_and_motion": "Se 69%, O 31%"}, {"frequency_cm-1": 248, "symmetry": "Eg", "allowed_in": "Raman", "gruneisen_parameter": 0.26, "slope_cm-1_per_GPa": 2.2, "kinetic_energy_and_motion": "O 97%"}, {"frequency_cm-1": 257, "symmetry": "A1u", "allowed_in": "neither Raman nor infrared", "gruneisen_parameter": 0.32, "slope_cm-1_per_GPa": 2.9, "kinetic_energy_and_motion": "O 97%"}, {"frequency_cm-1": 262, "symmetry": "B2u", "allowed_in": "neither Raman nor infrared", "gruneisen_parameter": 0.5, "slope_cm-1_per_GPa": 4.6, "kinetic_energy_and_motion": "O 100%"}, {"frequency_cm-1": 268, "symmetry": "Eu", "allowed_in": "infrared", "gruneisen_parameter": 0.35, "slope_cm-1_per_GPa": 3.3, "kinetic_energy_and_motion": "O 64%, Se 36%"}, {"frequency_cm-1": 270, "symmetry": "A2u", "allowed_in": "infrared", "gruneisen_parameter": 0.16, "slope_cm-1_per_GPa": 1.5, "kinetic_energy_and_motion": "O 75%, Se 25%"}, {"frequency_cm-1": 280, "symmetry": "B1g", "allowed_in": "Raman", "gruneisen_parameter": 0.33, "slope_cm-1_per_GPa": 3.3, "kinetic_energy_and_motion": "O 67%, Se 33%"}, {"frequency_cm-1": 287, "symmetry": "Eu", "allowed_in": "infrared", "gruneisen_parameter": 0.18, "slope_cm-1_per_GPa": 1.9, "kinetic_energy_and_motion": "O 55%, Se 45%"}, {"frequency_cm-1": 291, "symmetry": "A1g", "allowed_in": "Raman", "gruneisen_parameter": 0.76, "slope_cm-1_per_GPa": 7.7, "kinetic_energy_and_motion": "O 80%, Se 20%"}, {"frequency_cm-1": 291, "symmetry": "Eg", "allowed_in": "Raman", "gruneisen_parameter": 0.4, "slope_cm-1_per_GPa": 4.0, "kinetic_energy_and_motion": "O 83%, Se 17%"}, {"frequency_cm-1": 294, "symmetry": "B2g", "allowed_in": "Raman", "gruneisen_parameter": 0.79, "slope_cm-1_per_GPa": 8.1, "kinetic_energy_and_motion": "O 84%, Se 16%"}, {"frequency_cm-1": 312, "symmetry": "B1u", "allowed_in": "neither Raman nor infrared", "gruneisen_parameter": 0.52, "slope_cm-1_per_GPa": 5.7, "kinetic_energy_and_motion": "O 86%"}, {"frequency_cm-1": 337, "symmetry": "A2g", "allowed_in": "neither Raman nor infrared", "gruneisen_parameter": 0.77, "slope_cm-1_per_GPa": 9.1, "kinetic_energy_and_motion": "O 95%"}, {"frequency_cm-1": 342, "symmetry": "Eu", "allowed_in": "infrared", "gruneisen_parameter": 0.59, "slope_cm-1_per_GPa": 7.0, "kinetic_energy_and_motion": "O 90%"}, {"frequency_cm-1": 357, "symmetry": "B1g", "allowed_in": "Raman", "gruneisen_parameter": 0.55, "slope_cm-1_per_GPa": 6.9, "kinetic_energy_and_motion": "O 84%, Se 16%"}, {"frequency_cm-1": 357, "symmetry": "A2g", "allowed_in": "neither Raman nor infrared", "gruneisen_parameter": 0.67, "slope_cm-1_per_GPa": 8.4, "kinetic_energy_and_motion": "O 75%, Se 25%"}, {"frequency_cm-1": 494, "symmetry": "B1u", "allowed_in": "neither Raman nor infrared", "gruneisen_parameter": 0.52, "slope_cm-1_per_GPa": 9.0, "kinetic_energy_and_motion": "O 95%; stretches Se–O"}, {"frequency_cm-1": 500, "symmetry": "Eg", "allowed_in": "Raman", "gruneisen_parameter": 0.51, "slope_cm-1_per_GPa": 9.0, "kinetic_energy_and_motion": "O 96%; stretches Se–O"}, {"frequency_cm-1": 504, "symmetry": "A2u", "allowed_in": "infrared", "gruneisen_parameter": 0.51, "slope_cm-1_per_GPa": 9.1, "kinetic_energy_and_motion": "O 97%; stretches Se–O"}, {"frequency_cm-1": 521, "symmetry": "Eg", "allowed_in": "Raman", "gruneisen_parameter": 0.35, "slope_cm-1_per_GPa": 6.5, "kinetic_energy_and_motion": "O 77%, Se 23%; stretches Se–O"}, {"frequency_cm-1": 526, "symmetry": "A1u", "allowed_in": "neither Raman nor infrared", "gruneisen_parameter": 0.44, "slope_cm-1_per_GPa": 8.1, "kinetic_energy_and_motion": "O 76%, Se 24%; stretches Se–O"}, {"frequency_cm-1": 532, "symmetry": "B2u", "allowed_in": "neither Raman nor infrared", "gruneisen_parameter": 0.45, "slope_cm-1_per_GPa": 8.4, "kinetic_energy_and_motion": "O 78%, Se 22%; stretches Se–O"}, {"frequency_cm-1": 599, "symmetry": "Eu", "allowed_in": "infrared", "gruneisen_parameter": 0.33, "slope_cm-1_per_GPa": 6.9, "kinetic_energy_and_motion": "O 76%, Se 24%; stretches Se–O"}, {"frequency_cm-1": 603, "symmetry": "A1g", "allowed_in": "Raman", "gruneisen_parameter": 0.37, "slope_cm-1_per_GPa": 7.9, "kinetic_energy_and_motion": "O 76%, Se 24%; stretches Se–O"}, {"frequency_cm-1": 621, "symmetry": "B2g", "allowed_in": "Raman", "gruneisen_parameter": 0.41, "slope_cm-1_per_GPa": 8.9, "kinetic_energy_and_motion": "O 75%, Se 25%; stretches Se–O"}, {"frequency_cm-1": 690, "symmetry": "B1g", "allowed_in": "Raman", "gruneisen_parameter": 0.22, "slope_cm-1_per_GPa": 5.3, "kinetic_energy_and_motion": "O 92%; stretches Se–O"}, {"frequency_cm-1": 704, "symmetry": "Eu", "allowed_in": "infrared", "gruneisen_parameter": 0.16, "slope_cm-1_per_GPa": 4.0, "kinetic_energy_and_motion": "O 92%; stretches Se–O"}, {"frequency_cm-1": 752, "symmetry": "A2g", "allowed_in": "neither Raman nor infrared", "gruneisen_parameter": 0.15, "slope_cm-1_per_GPa": 4.0, "kinetic_energy_and_motion": "O 88%; stretches Se–O"}, {"frequency_cm-1": 874, "symmetry": "A1g", "allowed_in": "Raman", "gruneisen_parameter": -0.25, "slope_cm-1_per_GPa": -7.8, "kinetic_energy_and_motion": "O 84%, Se 16%; stretches Se–O"}, {"frequency_cm-1": 892, "symmetry": "Eu", "allowed_in": "infrared", "gruneisen_parameter": -0.17, "slope_cm-1_per_GPa": -5.3, "kinetic_energy_and_motion": "O 86%; stretches Se–O"}, {"frequency_cm-1": 901, "symmetry": "B1g", "allowed_in": "Raman", "gruneisen_parameter": -0.16, "slope_cm-1_per_GPa": -5.0, "kinetic_energy_and_motion": "O 87%; stretches Se–O"}, {"frequency_cm-1": 903, "symmetry": "A2g", "allowed_in": "neither Raman nor infrared", "gruneisen_parameter": -0.11, "slope_cm-1_per_GPa": -3.5, "kinetic_energy_and_motion": "O 86%; stretches Se–O"}, {"frequency_cm-1": 937, "symmetry": "B2g", "allowed_in": "Raman", "gruneisen_parameter": -0.06, "slope_cm-1_per_GPa": -1.9, "kinetic_energy_and_motion": "O 85%, Se 15%; stretches Se–O"}, {"frequency_cm-1": 937, "symmetry": "Eu", "allowed_in": "infrared", "gruneisen_parameter": -0.04, "slope_cm-1_per_GPa": -1.4, "kinetic_energy_and_motion": "O 85%, Se 15%; stretches Se–O"}], "bulk_modulus_GPa": 29, "percent_change_of_axes_for_1_percent_of_volume": {"a": 0.43, "c": 0.15}}, "structure": {"cell": {"a": 8.283, "c": 5.065}, "sites": [["Se", "8h", 0.1352, 0.207, 0], ["O", "8g", 0.3622, 0.8622, 0.25], ["O", "8h", 0.0586, 0.8278, 0]], "relaxed_in": "r²SCAN+rVV10", "starting_structure": "a calculated one from the Materials Project"}, "ground_state": {"method": "r²SCAN+rVV10", "program": "dft", "energy_above_hull_meV_per_atom": 0, "magnetic_order": "none"}, "notes_on_the_results": {"notes": ["A separate calculation of its harmonic spectrum, by frozen waves, found no imaginary mode at its own wavevectors.", "The remaining notes are on the crystal's structure and ground state.", "The crystal's relaxation began in space group Pbam with 24 atoms in the primitive cell, and ended within 0.03 Å of the higher symmetry of space group P4_2/mbc."]}, "run_times": {"this_property": ["r²SCAN+rVV10 relaxation in a fixed cell, 5 runs (24 atoms, 128 k-points): from 9 s (1 step) to 60 s (7 steps) on 16 vCPUs, summing to 2.0 min.", "r²SCAN+rVV10 finite-difference Γ-point phonons with their ground state, 3 runs (24 atoms, 24 k-points): 66 to 68 s each on 16 vCPUs (AMD EPYC), summing to 3.4 min.", "Together these used 85 vCPU-minutes."]}}